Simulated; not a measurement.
{"formula": "Hf2Cu3Au", "space_group": "P4mm", "property": "orbital make-up of the electronic states", "method": {"name": "r²SCAN, with Löwdin's projections of the states", "program": "our DFT code", "known_error": "In our tests on 61 crystals, our DFT code and VASP agreed within 0.05 eV on a centre and 1 point on a share nine times in ten, but another choice of orbitals often changes a share by 10 to 60% of itself, and typically moves a centre by 0.1 eV, or by 0.3 for an early metal's d and 0.7 for a metal's p."}, "notes": ["Our DFT code projects the states on free atoms' orbitals, made orthogonal by Löwdin's method, and our own script averages over energy, so counts and shares are approximate.", "A shell's centre is the mean energy of the middle 80% of its filled states, over all its element's atoms, and its marks are the means around their 10% and 90% points. Its count includes its share of the bonds, so a formally empty shell has one too.", "Energies are from the Fermi level, and states are counted down to −12 eV, or −17 for Hf 5d. A shell may have gaps between its marks, so its centre is a mean and needn't be a level. Weight in a distant band can pull a mark far out, and the centre too.", "Densities of states are of both spins, and are converged to about 5%, except beside narrow peaks and in dips. Those at the Fermi level are averaged over about 0.1 eV, so beside a steep edge they take in its tail.", "The rest of the states lies in shells that aren't named, such as most elements' outer s, or in no orbital, as between the atoms. Most metals' empty p shells aren't projected on, so their neighbours' counts and shares take in part of that weight.", "These states are calculated without spin–orbit coupling, which would split Au 5d and Hf 5d."], "caution": "The crystal's structure or ground state is in some doubt; see the notes after the results.", "structure": {"cell": {"a": 3.343, "c": 8.487}, "sites": [["Hf", "1a", 0, 0, 0], ["Hf", "1b", 0.5, 0.5, 0.4847], ["Cu", "1a", 0, 0, 0.3152], ["Cu", "1a", 0, 0, 0.6529], ["Cu", "1b", 0.5, 0.5, 0.1719], ["Au", "1b", 0.5, 0.5, 0.8148]], "relaxed_in": "r²SCAN", "starting_structure": "a calculated one from the Open Quantum Materials Database"}, "values": {"filled_shells": {"Hf 5d": {"electrons_per_atom": 3.3, "centre_eV": -3.0, "lower_mark_eV": -6.3, "upper_mark_eV": -0.5}, "Cu 3d": {"electrons_per_atom": 9.7, "centre_eV": -3.86, "lower_mark_eV": -4.9, "upper_mark_eV": -3.1}, "Au 5d": {"electrons_per_atom": 9.5, "centre_eV": -5.98, "lower_mark_eV": -6.9, "upper_mark_eV": -3.9}}, "states_at_the_fermi_level_per_eV_per_atom": 0.32, "mean_states_per_eV_per_atom_in_ranges_from_the_fermi_level": {"−1.5 to 0 eV": 0.34, "−0.3 to 0 eV": 0.28, "0 to 0.3 eV": 0.43, "0 to 1.5 eV": 0.71}, "shares_at_the_fermi_level_percent": {"Hf 5d": 70, "Cu 3d": 10, "Au 5d": 3, "the rest": 17}, "states_at_the_fermi_level_per_eV_per_atom_of_its_element": {"Hf 5d": 0.67, "Cu 3d": 0.064, "Au 5d": 0.061}}, "ground_state": {"method": "r²SCAN", "program": "our DFT code", "energy_above_hull_meV_per_atom": 74, "magnetic_order": "ferromagnetic", "kind_of_order_is_decided_in_this_method": false}, "notes_on_the_results": {"notes": ["Within 1.5 eV of the Fermi level the density of states, per eV and atom and averaged over about 0.1 eV, is highest (1.10) at +1.15 eV. Within 1.5 eV of the Fermi level it is lowest (0.27) at −0.25 eV.", "The remaining notes are on the crystal's structure and ground state.", "The magnetic order is undecided, since a rougher run with opposed spins, which are slight within the atomic spheres, ended near or below parallel spins and wasn't followed up. DFT often gives a metal weak moments that the real one lacks, so this one's may not be real."]}, "run_times": {"this_property": ["Our DFT code, r²SCAN single point with density of states (6 atoms, 605 k-points, 3,200-point k-mesh for the density of states, spin-polarised): 55 s on 16 vCPUs (AMD EPYC)."]}}